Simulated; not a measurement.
{"formula": "Ge3N4", "space_group": "P31c", "property": "electric field gradients and quadrupole couplings", "method": {"name": "r²SCAN", "program": "dft", "known_error": "In our tests on 74 crystals, 83 quadrupole couplings of various elements lay typically 10% from the measured ones, and within 25% four times in five, though small ones can be far off."}, "notes": ["The gradients are for atoms at rest. Vzz is the tensor's principal value of largest size. A coupling is the size of eQVzz/h, for the isotope's tabulated quadrupole moment Q (Stone, IAEA, INDC(NDS)-0833, 2021). A site's number counts its element's sites in the structure's order.", "The remaining notes are on the crystal's structure and ground state.", "The gap in r²SCAN is typically 20 to 30% too narrow, by our tests."], "caution": "Some of these results are doubtful; see the notes after them.", "structure": {"cell": {"a": 8.215, "c": 5.939}, "sites": [["Ge", "6c", 0.0823, 0.5115, 0], ["Ge", "6c", 0.0859, 0.8326, 0.2963], ["N", "2a", 0, 0, 0.2971], ["N", "2b", "1/3", "2/3", 0.9391], ["N", "6c", 0.0032, 0.6835, 0.0427], ["N", "6c", 0.0447, 0.3885, 0.2722]], "relaxed_in": "r²SCAN", "starting_structure": "a calculated one from the Materials Project"}, "values": {"sites": {"Ge1": {"Vzz_1e21_V_per_m2": -3.67, "asymmetry": 0.91, "isotope": "73Ge", "quadrupole_coupling_size_MHz": 17.4, "highest_NQR_line_MHz": 2.7}, "Ge2": {"Vzz_1e21_V_per_m2": 2.51, "asymmetry": 0.89, "isotope": "73Ge", "quadrupole_coupling_size_MHz": 11.9, "highest_NQR_line_MHz": 1.85}, "N1": {"Vzz_1e21_V_per_m2": -8.65, "asymmetry": 0.0, "Vzz_axis": "along c", "isotope": "14N", "quadrupole_coupling_size_MHz": 4.28, "highest_NQR_line_MHz": 3.21}, "N2": {"Vzz_1e21_V_per_m2": -6.83, "asymmetry": 0.0, "Vzz_axis": "along c", "isotope": "14N", "quadrupole_coupling_size_MHz": 3.38, "highest_NQR_line_MHz": 2.53}, "N3": {"Vzz_1e21_V_per_m2": -7.48, "asymmetry": 0.08, "Vzz_axis": "at 85° to its shortest bond (to Ge)", "isotope": "14N", "quadrupole_coupling_size_MHz": 3.7, "highest_NQR_line_MHz": 2.85}, "N4": {"Vzz_1e21_V_per_m2": -7.74, "asymmetry": 0.09, "Vzz_axis": "at 86° to its shortest bond (to Ge)", "isotope": "14N", "quadrupole_coupling_size_MHz": 3.82, "highest_NQR_line_MHz": 2.95}}}, "ground_state": {"method": "r²SCAN", "program": "dft", "energy_above_hull_meV_per_atom": 0, "magnetic_order": "none"}, "notes_on_the_results": {"notes": ["By Löwdin's projections, N1's p orbital along the axis of Vzz holds 1.74 electrons, and the two across it 1.37 each on average; N3's p orbital along the axis of Vzz holds 1.72 electrons, and the two across it 1.38 each on average; N4's p orbital along the axis of Vzz holds 1.73 electrons, and the two across it 1.37 each on average. These counts move charge from anions to cations, so they compare only between sites with like neighbours, and to about 0.03 electron. They can explain a change of tens of percent in a gradient, but no smaller one.", "Where the asymmetry is near 1, Vzz's sign and axis say little."]}, "run_times": {"this_property": ["r²SCAN single point with electric field gradients (28 atoms, 175 k-points): 9 s on 16 vCPUs (AMD EPYC).", "r²SCAN single point (28 atoms, 175 k-points): 14 s on 16 vCPUs (AMD EPYC).", "Together these used 6.1 vCPU-minutes."]}}